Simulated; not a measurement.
{"formula": "RbLiNp2S4", "space_group": "Cmcm", "property": "magnetic ground state among collinear orders", "method": {"name": "r²SCAN", "program": "dft", "known_error": "On compounds of Ce, Yb and the actinides in our tests, it told rightly whether a magnet has a net moment or is an antiferromagnet in 29 of 41, and gave moments to 30 of 43 that have no magnetic order."}, "notes": ["The moments are spins alone, and a site's is that within a sphere whose radius is about 0.4 of its atom's shortest bond.", "A label such as S1 counts that element's sites, in the structure's order.", "A partly filled 5f shell has several states in r²SCAN, and a calculation can end in one that is up to 0.1 eV per atom above the lowest, with another gap and another ranking of the magnetic orders.", "The moments on neptunium are the spins alone, without the orbital moment, which opposes the spin and is usually as large or larger. The real moments on neptunium, and their order, may be quite different, or they may vanish.", "r²SCAN puts the filled 5f levels of neptunium too high and the empty ones too low, so the real gap may be much wider than r²SCAN's."], "caution": "Some of these results are doubtful; see the notes after them.", "values": {"magnetic_order": "antiferromagnetic", "kind_of_order_is_decided_in_this_method": false, "net_moment_μB_per_formula_unit": 0.0, "site_moments_μB": {"Np": [3.66, -3.66], "S1": [0.04, -0.04], "S3": [0.03, -0.03]}, "list_of_orders_from_another_structure_or_filling": [{"order": "parallel spins", "energy_meV_per_magnetic_atom": 0}, {"order": "the ground state's order (spins opposed in none of the Np–Np pairs at 4.06 Å, none at 4.16 Å, none at 4.22 Å, all at 5.42 Å and none at 5.81 Å)", "energy_meV_per_magnetic_atom": 1.9}, {"order": "spins opposed in all of the Np–Np pairs at 4.06 Å, none at 4.16 Å, none at 4.22 Å, none at 5.42 Å and all at 5.81 Å", "energy_meV_per_magnetic_atom": 2.4}, {"order": "spins opposed in all of the Np–Np pairs at 4.06 Å, none at 4.16 Å, none at 4.22 Å, all at 5.42 Å and all at 5.81 Å", "energy_meV_per_magnetic_atom": 3.6}]}, "structure": {"cell": {"a": 4.156, "b": 13.938, "c": 14.189}, "sites": [["Rb", "4c", 0, 0.1061, 0.25], ["Li", "4c", 0, 0.8323, 0.25], ["Np", "8f", 0, 0.3672, 0.059], ["S", "4a", 0, 0, 0], ["S", "4c", 0, 0.4195, 0.25], ["S", "8f", 0, 0.2588, 0.6076]], "relaxed_in": "r²SCAN", "starting_structure": "a calculated one from the Alexandria database"}, "ground_state": {"method": "r²SCAN", "program": "dft", "energy_above_hull_meV_per_atom": 0}, "notes_on_the_results": {"notes": ["By their coarse meshes of k-points, the list's energies can be several meV off.", "The runs in the list of orders had another structure, spin state or filling of the orbitals than the ground state, so their energies don't measure the coupling of its spins.", "With no atom moved, an order that alternates from cell to cell lies 1.9 meV per Np lower than the order that the search found.", "Spins are parallel out to 4.22 Å, and opposed in all of the Np–Np pairs at 5.42 Å and in none at 5.81 Å. The spins form (001) layers 1.7 to 5.4 Å apart, two up and two down. The pairs that S bridges at over 140° are Np–S–Np at 5.42 Å (150°), all opposed; and Np–S–Np at 5.81 Å (180°), all parallel.", "This is the lowest state found from 14 collinear starts. The list's distances and energies, per Np, are from rougher runs with fewer k-points, on the structure relaxed from parallel spins. With the full k-points, and relaxed only where that promised a gain, this state lies 202 meV per Np below parallel spins. Relaxing this order promised next to no gain, so its structure is the one to which the parallel start relaxed. The list leaves out further states, from +4.1 up.", "Its bands and formation energy have no values with spin–orbit coupling, since the further runs for that didn't find the crystal's gap again, even without the coupling.", "The sizes of their spin moments in μB with the coupling, and in brackets without it, are: Np 3.49 (3.66).", "Its orders lie further apart than couplings of spins could put them, mostly by their fillings of the 5f orbitals, so the order is in doubt."]}}